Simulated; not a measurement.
{"formula": "La3Cu4Ga2", "space_group": "C2/m", "property": "orbital make-up of the electronic states", "method": {"name": "r²SCAN, with Löwdin's projections of the states", "program": "our DFT code", "known_error": "In our tests on 61 crystals, our DFT code and VASP agreed within 0.05 eV on a centre and 1 point on a share nine times in ten, but another choice of orbitals often changes a share by 10 to 60% of itself, and typically moves a centre by 0.1 eV, or by 0.3 for an early metal's d and 0.7 for a metal's p."}, "notes": ["Our DFT code projects the states on free atoms' orbitals, made orthogonal by Löwdin's method, and our own script averages over energy, so counts and shares are approximate.", "A shell's centre is the mean energy of the middle 80% of its filled states, over all its element's atoms, and its marks are the means around their 10% and 90% points. Its count includes its share of the bonds, so a formally empty shell has one too.", "Energies are from the Fermi level, and states are counted down to −12 eV, or −17 for La 5d, Ga 4s and Ga 4p. A shell may have gaps between its marks, so its centre is a mean and needn't be a level. Weight in a distant band can pull a mark far out, and the centre too.", "Densities of states are of both spins, and are converged to about 5%, except beside narrow peaks and in dips. Those at the Fermi level are averaged over about 0.1 eV, so beside a steep edge they take in its tail.", "The rest of the states lies in shells that aren't named, such as most elements' outer s, or in no orbital, as between the atoms. Most metals' empty p shells aren't projected on, so their neighbours' counts and shares take in part of that weight.", "The d shell of La is wide enough to take in part of the neighbours' states, so its weight in the filled states and at the Fermi level can be too high.", "The f shell of La is empty in the free atom, so its count is mixed in from other states, and its weight in the filled states and at the Fermi level depends much on the projection."], "structure": {"cell": {"a": 10.914, "b": 4.42, "c": 8.483, "beta": 111.74}, "sites": [["La", "2a", 0, 0, 0], ["La", "4i", 0.3596, 0, 0.3142], ["Cu", "4i", 0.0983, 0, 0.4193], ["Cu", "4i", 0.2749, 0, 0.9387], ["Ga", "4i", 0.3472, 0, 0.6838]], "relaxed_in": "r²SCAN", "starting_structure": "a calculated one from the Alexandria database"}, "values": {"filled_shells": {"La 5d": {"electrons_per_atom": 2.3, "centre_eV": -2.15, "lower_mark_eV": -5.4, "upper_mark_eV": -0.3}, "La 4f": {"electrons_per_atom": 0.2, "centre_eV": -1.53, "lower_mark_eV": -3.8, "upper_mark_eV": -0.1}, "Cu 3d": {"electrons_per_atom": 9.7, "centre_eV": -3.14, "lower_mark_eV": -3.7, "upper_mark_eV": -2.6}, "Ga 4s": {"electrons_per_atom": 1.3, "centre_eV": -6.26, "lower_mark_eV": -7.5, "upper_mark_eV": -2.2}, "Ga 4p": {"electrons_per_atom": 2.4, "centre_eV": -2.04, "lower_mark_eV": -4.7, "upper_mark_eV": -0.3}}, "states_at_the_fermi_level_per_eV_per_atom": 0.73, "mean_states_per_eV_per_atom_in_ranges_from_the_fermi_level": {"−1.5 to 0 eV": 0.58, "−0.3 to 0 eV": 0.66, "0 to 0.3 eV": 0.75, "0 to 1.5 eV": 0.68}, "shares_at_the_fermi_level_percent": {"La 5d": 43, "Ga 4p": 29, "Cu 3d": 6, "La 4f": 6, "Ga 4s": 1, "the rest": 14}, "states_at_the_fermi_level_per_eV_per_atom_of_its_element": {"La 5d": 0.95, "La 4f": 0.13, "Cu 3d": 0.1, "Ga 4s": 0.04, "Ga 4p": 0.97}}, "ground_state": {"method": "r²SCAN", "program": "our DFT code", "energy_above_hull_meV_per_atom": 36, "magnetic_order": "none"}, "notes_on_the_results": {"notes": ["Within 1.5 eV of the Fermi level the density of states, per eV and atom and averaged over about 0.1 eV, is highest (0.95) at +0.70 eV. It stays above half of that from −1.13 to +1.23 eV. Within 1.5 eV of the Fermi level it is lowest (0.31) at −1.40 eV."]}, "run_times": {"this_property": ["Our DFT code, r²SCAN single point with density of states (9 atoms, 405 k-points, 2,304-point k-mesh for the density of states): 67 s on 16 vCPUs (AMD EPYC)."]}}